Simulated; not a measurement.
{"formula": "ScMgNiCu", "space_group": "F-43m", "property": "plasma frequency and Fermi velocity", "method": {"name": "r²SCAN", "program": "The DFT code and BoltzTraP2 26.3.1", "known_error": "In our tests on 28 metals, its plasma frequencies missed the measured ones by 13% in the median and were mostly too high, most of all in the magnets Fe and FeSn, at 1.7 and 2.6 times the measured."}, "notes": ["BoltzTraP2 interpolated the bands from 120 irreducible k-points. The sums over the Fermi surface are at 300 K, without spin–orbit coupling. The plasma frequency is Drude's, unscreened. All electrons are taken to have one mean free path λ, which isn't calculated. Correlations that make electrons heavier are left out."], "values": {"plasma_frequency_eV": 6.11, "rms_fermi_velocity_1e5_m_per_s": 5.97, "resistivity_times_mean_free_path_1e-16_ohm_m2": 8.11}, "structure": {"cell": {"a": 6.258}, "sites": [["Sc", "4a", 0, 0, 0], ["Mg", "4b", 0.5, 0.5, 0.5], ["Ni", "4c", 0.25, 0.25, 0.25], ["Cu", "4d", 0.75, 0.75, 0.75]], "relaxed_in": "r²SCAN", "starting_structure": "a calculated one from the Alexandria database"}, "ground_state": {"method": "r²SCAN", "program": "dft", "energy_above_hull_meV_per_atom": 60, "magnetic_order": "none"}, "notes_on_the_results": {"notes": ["On their own k-mesh, these sums have 0.61 states per eV and atom at the Fermi level."]}, "run_times": {"this_property": ["r²SCAN single point with band energies, 3 runs (4 atoms, 9×9×9 k-mesh): from 8 s (bands at 56 k-points) to 12 s (bands at 320 k-points) on 4 vCPUs (AMD EPYC), summing to 29 s.", "BoltzTraP2, band interpolation and Boltzmann transport, 2 runs (4 atoms, 4 bands): 10 s (120 irreducible k-points) and 11 s (56 irreducible k-points) on 4 vCPUs (AMD EPYC).", "Together these used 3.3 vCPU-minutes."]}}